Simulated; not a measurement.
{"formula": "SrAl2Si2", "space_group": "Pnma", "property": "orbital make-up of the electronic states", "method": {"name": "r²SCAN, with Löwdin's projections of the states", "program": "our DFT code", "known_error": "In our tests on 61 crystals, our DFT code and VASP agreed within 0.05 eV on a centre and 1 point on a share nine times in ten, but another choice of orbitals often changes a share by 10 to 60% of itself, and typically moves a centre by 0.1 eV, or by 0.3 for an early metal's d and 0.7 for a metal's p."}, "notes": ["Our DFT code projects the states on free atoms' orbitals, made orthogonal by Löwdin's method, and our own script averages over energy, so counts and shares are approximate.", "A shell's centre is the mean energy of the middle 80% of its filled states, over all its element's atoms, and its marks are the means around their 10% and 90% points. Its count includes its share of the bonds, so a formally empty shell has one too.", "Energies are from the Fermi level, and states are counted down to −17 eV. A shell may have gaps between its marks, so its centre is a mean and needn't be a level. Weight in a distant band can pull a mark far out, and the centre too.", "Densities of states are of both spins, and are converged to about 5%, except beside narrow peaks and in dips. Those at the Fermi level are averaged over about 0.1 eV, so beside a steep edge they take in its tail.", "The rest of the states lies in shells that aren't named, such as most elements' outer s, or in no orbital, as between the atoms. Most metals' empty p shells aren't projected on, so their neighbours' counts and shares take in part of that weight.", "The empty d shell of Sr is projected on for the shares, and not for the counts.", "The d shell of Sr is wide enough to take in part of the neighbours' states, so its weight at the Fermi level can be too high."], "caution": "The crystal's structure or ground state is in some doubt; see the notes after the results.", "values": {"filled_shells": {"Al 3p": {"electrons_per_atom": 2.1, "centre_eV": -4.36, "lower_mark_eV": -9.0, "upper_mark_eV": -1.5}, "Si 3p": {"electrons_per_atom": 3.4, "centre_eV": -2.89, "lower_mark_eV": -5.9, "upper_mark_eV": -0.9}}, "states_at_the_fermi_level_per_eV_per_atom": 0.058, "mean_states_per_eV_per_atom_in_ranges_from_the_fermi_level": {"−1.5 to 0 eV": 0.3, "−0.3 to 0 eV": 0.081, "0 to 0.3 eV": 0.044, "0 to 1.5 eV": 0.37}, "shares_at_the_fermi_level_percent": {"Si 3p": 62, "Sr 4d": 12, "Al 3p": 11, "the rest": 15}, "states_at_the_fermi_level_per_eV_per_atom_of_its_element": {"Sr 4d": 0.035, "Al 3p": 0.015, "Si 3p": 0.09}}, "structure": {"cell": {"a": 10.018, "b": 4.133, "c": 10.744}, "sites": [["Sr", "4c", 0.2498, 0.25, 0.1801], ["Al", "4c", 0.404, 0.25, 0.453], ["Al", "4c", 0.4564, 0.25, 0.8877], ["Si", "4c", 0.0219, 0.25, 0.8376], ["Si", "4c", 0.1543, 0.25, 0.4636]], "relaxed_in": "r²SCAN", "starting_structure": "a guess, made by putting other elements into another crystal's structure, and relaxing or resizing it with learned potentials"}, "ground_state": {"method": "r²SCAN", "program": "our DFT code", "energy_above_hull_meV_per_atom": 31, "magnetic_order": "none"}, "notes_on_the_results": {"notes": ["Within 1.5 eV of the Fermi level the density of states, per eV and atom and averaged over about 0.1 eV, is highest (0.70) at +1.40 eV. Within 1.5 eV of the Fermi level it is lowest (0.042) at +0.10 eV.", "The remaining notes are on the crystal's structure and ground state.", "The crystal lies 31 meV per atom above another structure of this formula, one from the Materials Project in space group P-3m1.", "The ground state's bands, in r²SCAN, touch or overlap only slightly, and that functional can close a real gap."]}, "run_times": {"this_property": ["Our DFT code, r²SCAN single point with density of states, 2 runs (20 atoms, 144 k-points, 672-point k-mesh for the density of states): 38 to 40 s each on 16 vCPUs (AMD EPYC).", "Of these, the runs added for the analysis of the shells (methods run: r²SCAN) used 11 vCPU-minutes.", "Of these, the runs added for the analysis of the Fermi level (methods run: r²SCAN) used 10 vCPU-minutes.", "A calculation may also rest on runs that weren't added for it."]}}